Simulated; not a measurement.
{"formula": "Mg3In2Se6", "space_group": "R3", "property": "shifts of the vibrations at Γ with pressure", "method": {"name": "harmonic modes at Γ, from force constants by displacements in r²SCAN+rVV10, in cells with 2% less and more volume, with the shape and atoms relaxed", "program": "The DFT code, with our own scripts for the modes and their slopes", "known_error": "In our tests on 14 insulators without moments, half of 62 measured slopes, all under 10 cm⁻¹ per GPa, were met within 0.4, and nine in ten within 1.1."}, "notes": ["A Grüneisen parameter is −d ln ν/d ln V, and a slope is that times the frequency over the bulk modulus, both at zero pressure and 0 K.", "Under 50 cm⁻¹ neither a Grüneisen parameter nor a slope counts as a value, since a small error in the forces can change them much.", "In our tests, two codes' Grüneisen parameters differed by up to 0.15 for lines above 170 cm⁻¹, and mostly by up to 0.4 for those from 90 to 150, and none under 90 was compared. For a line near 90 cm⁻¹ that pressure softens fast, they were −5.9 and −4.4.", "Polar modes are taken at their transverse frequencies.", "The remaining notes are on the crystal's structure and ground state.", "The gap in r²SCAN+rVV10 is typically 20 to 30% too narrow, by our tests."], "values": {"highest_mode_slope_cm-1_per_GPa": 9.4, "highest_mode_gruneisen_parameter": 0.97, "least_gruneisen_parameter_of_modes_from_50_cm-1": -0.2, "modes": [{"frequency_cm-1": 46, "symmetry": "E", "allowed_in": "Raman and infrared", "gruneisen_parameter": null, "slope_cm-1_per_GPa": null, "kinetic_energy_and_motion": "Se 65%, In 21%"}, {"frequency_cm-1": 51, "symmetry": "A", "allowed_in": "Raman and infrared", "gruneisen_parameter": 0.1, "slope_cm-1_per_GPa": 0.1, "kinetic_energy_and_motion": "Se 54%, In 41%"}, {"frequency_cm-1": 63, "symmetry": "A", "allowed_in": "Raman and infrared", "gruneisen_parameter": -0.2, "slope_cm-1_per_GPa": -0.3, "kinetic_energy_and_motion": "Se 59%, In 36%"}, {"frequency_cm-1": 71, "symmetry": "E", "allowed_in": "Raman and infrared", "gruneisen_parameter": -0.2, "slope_cm-1_per_GPa": -0.3, "kinetic_energy_and_motion": "Se 68%, Mg 17%, In 15%"}, {"frequency_cm-1": 83, "symmetry": "E", "allowed_in": "Raman and infrared", "gruneisen_parameter": 0.4, "slope_cm-1_per_GPa": 0.9, "kinetic_energy_and_motion": "Se 54%, In 44%"}, {"frequency_cm-1": 112, "symmetry": "E", "allowed_in": "Raman and infrared", "gruneisen_parameter": -0.2, "slope_cm-1_per_GPa": -0.8, "kinetic_energy_and_motion": "Se 76%, Mg 22%"}, {"frequency_cm-1": 117, "symmetry": "A", "allowed_in": "Raman and infrared", "gruneisen_parameter": 1.8, "slope_cm-1_per_GPa": 6.2, "kinetic_energy_and_motion": "Se 94%"}, {"frequency_cm-1": 163, "symmetry": "E", "allowed_in": "Raman and infrared", "gruneisen_parameter": 0.9, "slope_cm-1_per_GPa": 4.2, "kinetic_energy_and_motion": "Se 94%"}, {"frequency_cm-1": 168, "symmetry": "A", "allowed_in": "Raman and infrared", "gruneisen_parameter": 0.6, "slope_cm-1_per_GPa": 2.9, "kinetic_energy_and_motion": "Se 84%"}, {"frequency_cm-1": 185, "symmetry": "A", "allowed_in": "Raman and infrared", "gruneisen_parameter": 0.55, "slope_cm-1_per_GPa": 2.9, "kinetic_energy_and_motion": "Se 89%; stretches In–Se"}, {"frequency_cm-1": 190, "symmetry": "A", "allowed_in": "Raman and infrared", "gruneisen_parameter": 0.63, "slope_cm-1_per_GPa": 3.5, "kinetic_energy_and_motion": "Se 72%, In 27%; stretches In–Se"}, {"frequency_cm-1": 200, "symmetry": "A", "allowed_in": "Raman and infrared", "gruneisen_parameter": 0.68, "slope_cm-1_per_GPa": 3.9, "kinetic_energy_and_motion": "Se 67%, In 33%; stretches In–Se"}, {"frequency_cm-1": 201, "symmetry": "E", "allowed_in": "Raman and infrared", "gruneisen_parameter": 0.58, "slope_cm-1_per_GPa": 3.4, "kinetic_energy_and_motion": "Se 54%, In 46%; stretches In–Se"}, {"frequency_cm-1": 211, "symmetry": "E", "allowed_in": "Raman and infrared", "gruneisen_parameter": 0.64, "slope_cm-1_per_GPa": 3.9, "kinetic_energy_and_motion": "Se 64%, In 36%; stretches In–Se"}, {"frequency_cm-1": 251, "symmetry": "E", "allowed_in": "Raman and infrared", "gruneisen_parameter": 1.41, "slope_cm-1_per_GPa": 10.2, "kinetic_energy_and_motion": "Mg 78%, Se 21%; stretches Mg–Se"}, {"frequency_cm-1": 258, "symmetry": "A", "allowed_in": "Raman and infrared", "gruneisen_parameter": 1.18, "slope_cm-1_per_GPa": 8.8, "kinetic_energy_and_motion": "Mg 92%; stretches Mg–Se"}, {"frequency_cm-1": 268, "symmetry": "E", "allowed_in": "Raman and infrared", "gruneisen_parameter": 1.48, "slope_cm-1_per_GPa": 11.4, "kinetic_energy_and_motion": "Mg 77%, Se 23%; stretches Mg–Se"}, {"frequency_cm-1": 273, "symmetry": "A", "allowed_in": "Raman and infrared", "gruneisen_parameter": 1.08, "slope_cm-1_per_GPa": 8.6, "kinetic_energy_and_motion": "Mg 92%; stretches Mg–Se"}, {"frequency_cm-1": 325, "symmetry": "E", "allowed_in": "Raman and infrared", "gruneisen_parameter": 1.04, "slope_cm-1_per_GPa": 9.7, "kinetic_energy_and_motion": "Mg 79%, Se 21%; stretches Mg–Se"}, {"frequency_cm-1": 335, "symmetry": "A", "allowed_in": "Raman and infrared", "gruneisen_parameter": 0.97, "slope_cm-1_per_GPa": 9.4, "kinetic_energy_and_motion": "Mg 92%; stretches Mg–Se"}], "bulk_modulus_GPa": 35, "percent_change_of_axes_for_1_percent_of_volume": {"a": 0.36, "c": 0.28}}, "structure": {"cell": {"a": 7.226, "c": 20.198}, "sites": [["Mg", "9b", 0.0021, 0.3171, 0], ["In", "3a", 0, 0, 0.1636], ["In", "3a", 0, 0, 0.4993], ["Se", "3a", 0, 0, 0.2941], ["Se", "3a", 0, 0, 0.6287], ["Se", "3a", 0, 0, 0.9525], ["Se", "9b", 0.0223, 0.3542, 0.4614]], "relaxed_in": "r²SCAN+rVV10", "starting_structure": "a calculated one, made by putting other elements into a structure from the Materials Project or the Crystallography Open Database and relaxing it with the learned potential PET-OMat"}, "ground_state": {"method": "r²SCAN+rVV10", "program": "dft", "energy_above_hull_meV_per_atom": 39, "magnetic_order": "none"}, "notes_on_the_results": {"notes": ["A separate calculation of its harmonic spectrum, by frozen waves, found no imaginary mode at its own wavevectors."]}, "run_times": {"this_property": ["r²SCAN+rVV10 relaxation in a fixed cell, 5 runs (11 atoms, 5×5×5 k-mesh): from 16 s (3 steps) to 29 s (5 steps) on 16 vCPUs (AMD EPYC), summing to 1.9 min.", "r²SCAN+rVV10 finite-difference Γ-point phonons with their ground state, 3 runs (11 atoms, 4×4×4 k-mesh): 2.3 to 3.4 min each on 16 vCPUs (Intel Xeon), summing to 8.6 min.", "Together these used 2.8 vCPU-hours."]}}